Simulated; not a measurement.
{"formula": "Na3GaF6", "space_group": "P2_1/c", "property": "Seebeck coefficient against doping and temperature", "of": {"carriers": "holes"}, "method": {"name": "Boltzmann equation at a constant relaxation time, on HSE06's bands with spin–orbit coupling, as our own script fitted them to its levels and r²SCAN's", "program": "The DFT code and BoltzTraP2 26.3.1", "known_error": "In our only tests with gaps over 1 eV in r²SCAN, on three oxides and TiCoSb, whose gaps reach 2.2 eV, it fell short of all 14 measured coefficients, typically by a third."}, "notes": ["BoltzTraP2 interpolated the bands from 113 k-points that symmetry leaves distinct, and misses further points near the edges by about 2 meV.", "Each mass is that of one parabolic band with as many holes and the same conductivity or Seebeck coefficient.", "The values without an axis are for grains of all orientations side by side. In so low a symmetry the axes are the conductivity's principal ones, which are found anew at each doping and temperature.", "While one sign of carrier conducts, the coefficient depends on how the relaxation time changes with energy, and not on its length. The second set of values has scattering in proportion to the density of states, which in doped crystals missed measurements by more, nearly always falling short, and sometimes had the wrong sign.", "Doping only moves the Fermi level in the static crystal's bands, which is crude at 10²¹ per cm³. Phonon drag and polarons are left out, and whether the crystal can be so doped or so heated isn't calculated.", "The remaining notes are on the crystal's structure and ground state.", "The gap of a halide in r²SCAN is typically 25 to 35% too narrow, by our tests."], "caution": "Some of these results are doubtful; see the notes after them.", "values": {"net_doping_per_cm3": [1e+18, 1e+19, 1e+20, 1e+21], "seebeck_coefficient_microvolt_per_K": {"300 K": [842, 644, 446, 247], "600 K": [913, 715, 517, 319], "900 K": [965, 767, 569, 371]}, "seebeck_coefficient_with_scattering_by_density_of_states_microvolt_per_K": {"300 K": [809, 610, 412, 217], "600 K": [900, 702, 504, 307], "900 K": [960, 763, 565, 368]}, "seebeck_coefficient_by_axis_microvolt_per_K": {"best conducting": {"300 K": [832, 634, 436, 236], "600 K": [890, 691, 493, 295], "900 K": [935, 736, 538, 340]}, "second": {"300 K": [874, 676, 478, 282], "600 K": [957, 760, 562, 364], "900 K": [1008, 810, 612, 414]}, "third": {"300 K": [866, 668, 470, 273], "600 K": [952, 755, 557, 359], "900 K": [998, 801, 603, 405]}}, "conductivity_over_relaxation_time_1e18_per_ohm_m_s": {"300 K": [0.00074, 0.0074, 0.073, 0.69], "600 K": [0.00041, 0.0041, 0.041, 0.4], "900 K": [0.00031, 0.0031, 0.031, 0.31]}, "conductivity_over_relaxation_time_by_axis_1e18_per_ohm_m_s": {"best conducting": {"300 K": [0.0016, 0.016, 0.16, 1.5], "600 K": [0.00079, 0.0079, 0.078, 0.75], "900 K": [0.00053, 0.0053, 0.053, 0.52]}, "second": {"300 K": [0.00033, 0.0033, 0.033, 0.31], "600 K": [0.00025, 0.0025, 0.025, 0.25], "900 K": [0.00024, 0.0024, 0.024, 0.24]}, "third": {"300 K": [0.00025, 0.0025, 0.025, 0.24], "600 K": [0.00019, 0.0019, 0.019, 0.18], "900 K": [0.00017, 0.0017, 0.017, 0.17]}}, "fermi_level_below_the_valence_band_top_eV": {"300 K": [-0.21, -0.15, -0.1, -0.03], "600 K": [-0.47, -0.36, -0.24, -0.12], "900 K": [-0.75, -0.57, -0.39, -0.21]}, "conductivity_mass_in_electron_masses": {"300 K": [38, 38, 38, 41], "600 K": [69, 69, 69, 71], "900 K": [90, 90, 90, 91]}, "seebeck_mass_in_electron_masses": {"300 K": [15, 15, 15, 14], "600 K": [13, 13, 13, 13], "900 K": [13, 13, 13, 13]}, "highest_power_factor_over_relaxation_time_1e10_W_per_m_K2_s": {"300 K": 4.2, "600 K": 4.0, "900 K": 4.3}, "doping_at_that_power_factor_per_cm3": {"300 K": 1e+21, "600 K": 1e+21, "900 K": 1e+21}, "seebeck_coefficient_at_that_power_factor_microvolt_per_K": {"300 K": 247, "600 K": 319, "900 K": 371}, "gap_of_these_bands_eV": 8.59}, "structure": {"cell": {"a": 5.418, "b": 5.68, "c": 9.478, "beta": 124.32}, "sites": [["Na", "2a", 0, 0, 0], ["Na", "4e", 0.2255, 0.0613, 0.7449], ["Ga", "2d", 0.5, 0, 0.5], ["F", "4e", 0.1636, 0.1774, 0.4479], ["F", "4e", 0.2608, 0.7232, 0.4281], ["F", "4e", 0.3928, 0.0547, 0.2745]], "relaxed_in": "r²SCAN", "starting_structure": "a calculated one from the Open Quantum Materials Database"}, "ground_state": {"method": "r²SCAN", "program": "dft", "energy_above_hull_meV_per_atom": 0, "magnetic_order": "none"}, "notes_on_the_results": {"notes": ["The holes are so heavy that they may hop rather than move in bands, which the calculation assumes.", "The bands are r²SCAN's, corrected by a fit to HSE06's own levels at 38 k-points. Near the edges the fit misses a point that is left out of it by about 3 meV, on average.", "The bands have a gap of 8.59 eV, against a gap of 7.15 eV in r²SCAN with spin–orbit coupling.", "Within 0.3 eV of their top, the valence bands have maxima at the zone-boundary point k = (0.5, 0, 0) (one valley, shared by 2 bands), at the zone-boundary point k = (0.5, 0, 0) (one valley, 0.08 eV lower), at a point near k = (0.1, 0.35, −0.22) (one valley, 0.08 eV lower), at the zone-boundary point k = (0, 0.5, 0) (one valley, 0.10 eV lower) and further off at other points. Here k is in the reciprocal axes of the conventional cell. Valleys with a barrier of under 15 meV between them count as one.", "The highest power factor is sought among the dopings of 10¹⁷ to 10²¹ per cm³ that give the coefficient the carriers' own sign, and leave the Fermi level within 0.5 eV of the gap. At 300, 600 and 900 K it is still rising at one of those limits."]}, "run_times": {"this_property": ["r²SCAN+SOC single point with band energies, 4 runs (20 atoms, 36 k-points): from 19 s (bands at 8 k-points) to 44 s (bands at 53 k-points) on 16 vCPUs (Intel Xeon), summing to 2.0 min.", "Gaussian-process model of a hybrid's correction to the bands, 3 runs: 1 s each on 4 vCPUs (AMD EPYC), summing to 3 s.", "HSE06+SOC single point with band energies, 3 runs (20 atoms, 18 k-points, light settings): from 1.7 min (bands at 9 k-points) to 3.2 min (bands at 12 k-points) on 16 vCPUs (Intel Xeon), summing to 8.0 min.", "BoltzTraP2, band interpolation and Boltzmann transport (20 atoms, 26 bands, 113 irreducible k-points): 6 s on 4 vCPUs (AMD EPYC).", "BoltzTraP2, band interpolation and search for valleys (20 atoms, 26 bands, 113 irreducible k-points): 3 s on 4 vCPUs (AMD EPYC).", "Together these used 2.7 vCPU-hours."]}}